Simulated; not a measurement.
{"formula": "Mg3Bi2", "space_group": "P-3m1", "property": "point defect", "of": {"defect": "interstitial Bi"}, "method": {"name": "r²SCAN+rVV10 supercell at one k-point, searched from several starting structures in PBEsol, corrected for its size, and set against HSE06's band edges", "program": "VASP 6.6.1, with our DFT code for the band edges and the permittivity, and pydefect 0.10.1 for the correction"}, "notes": ["Charges from −1 to −3 were calculated, in a supercell of 50 atoms whose images lie 10.9 Å apart. There, at one mean-value k-point, away from Γ, VASP relaxed twelve defect structures with PBEsol, and then, with r²SCAN+rVV10, the best at each charge that the defect held. A relaxation stops, often at its first step in the second functional, once it is predicted to gain under 4 meV more in the first or 8 meV in the second, and that gain is counted. One that runs out of steps may have up to 50 meV left. The size correction (after Kumagai and Oba) uses a static permittivity of 27 to 31 by axis, from our DFT code's perturbation theory with r²SCAN. That functional gives this crystal a direct gap of only 0.47 eV, so the permittivity is a rough one, from a coarse k-mesh that avoids the points of high symmetry.", "Only its likeliest places were calculated, so a lower one may have been missed. Only the nearest neighbours are listed, so longer bonds may be left out.", "The remaining notes are on the crystal's structure and ground state.", "Without spin–orbit coupling, the gap in r²SCAN+rVV10 of a compound of Pb, Bi or Po can be far wider than the real one, as it is in PbTe and Bi₂Te₃.", "With spin–orbit coupling a gap in r²SCAN+rVV10 is usually too narrow, so it needn't be nearer the real one than the gap without."], "caution": "Some of these results are doubtful; see the notes after them.", "values": {"host_band_gap_eV": 0.24, "stable_charges": null, "transition_levels": [{"charges": "0/-1", "above_valence_band_eV": null, "below_conduction_band_eV": null}], "formation_energy_with_fermi_level_at_valence_band_top_eV": {"0": 1.73, "-1": 1.73}, "formation_energy_with_fermi_level_in_mid_gap_eV": 1.61, "growth_for_these_energies": {"favours_the_defect": "most", "chemical_potentials_from_elements_at_0_K_eV": {"Bi": 0.0}, "in_equilibrium_with": ["elemental Bi"]}, "opposite_growth": {"chemical_potentials_from_elements_at_0_K_eV": {"Bi": -0.78}, "in_equilibrium_with": ["elemental Mg"], "adds_to_formation_energy_eV": 0.78}}, "structure": {"cell": {"a": 4.647, "c": 7.373}, "sites": [["Mg", "1a", 0, 0, 0], ["Mg", "2d", "1/3", "2/3", 0.3711], ["Bi", "2d", "1/3", "2/3", 0.7773]], "relaxed_in": "r²SCAN+rVV10", "starting_structure": "a calculated one from the Materials Project"}, "ground_state": {"method": "r²SCAN+rVV10", "program": "our DFT code", "energy_above_hull_meV_per_atom": 0, "magnetic_order": "none"}, "notes_on_the_results": {"notes": ["Aligned by the mean electrostatic potential, HSE06's valence-band top lies 0.14 eV below r²SCAN+rVV10's, and its conduction-band bottom 0.08 eV below r²SCAN+rVV10's, whose gap is 0.19 eV with the supercell's settings. Spin–orbit coupling is left out, and may narrow that gap by up to about 1 eV. Unless it is said below, a deep level stays put while those edges move, so its depth changes by that edge's shift.", "The level (0/−1) is shallow: no supercell had that charge, and a hydrogen-like model with a calculated band mass of 0.2 free-electron masses binds it by under 0.01 eV.", "At a charge of −1, it has 5 Mg at 2.78 to 3.26 Å and 2 Bi at 2.95 to 3.38 Å, and one Bi atom has moved 0.9 Å away from it.", "No run was made at a charge of 0, so a deeper state there isn't ruled out. No run was made at a positive charge, since the search stops where PBEsol shows no level of the defect's own for more holes, so such a state isn't ruled out.", "A separate search, for the crystal's doping limits, found this defect lower, with a formation energy at the valence-band top of 1.50 eV at a charge of +1. So which charges are stable isn't settled, nor is any level or energy that this undercuts.", "These numbers aren't settled, and are only for information. The charges that came out stable are 0 and −1. Counted from the valence-band top, the runs put the level (0/−1) at 0.00 eV.", "The remaining notes are on the crystal's structure and ground state.", "Spin–orbit coupling takes the ground state's density of states at the Fermi level from 0.00 to 0.03 per eV per atom."], "on_the_method": {"known_error": "This sort of defect wasn't checked systematically, but donors' levels deeper than 0.1 eV were 0.4 eV from measured ones on average, and anion vacancies' 0.6 eV; formation energies were 0.5 eV off for Schottky and Frenkel pairs, nearly all in halides, and a like calculation of neutral oxygen vacancies was 0.8 eV off."}}, "run_times": {"this_property": ["Our DFT code, r²SCAN single point, 2 runs (5 atoms): 4 s (75 k-points) and 11 s (320 k-points) on 4 vCPUs (Intel Xeon).", "Our DFT code, r²SCAN single point with band energies, 4 runs (5 atoms, 240 k-points): from 4 s (bands at 4 k-points) to 10 s (bands at 118 k-points) on 4 vCPUs, summing to 24 s.", "Our DFT code, HSE06 single point with band energies, 4 runs (5 atoms, 144 k-points): from 16 s (bands at 2 k-points) to 49 s (bands at 4 k-points) on 16 vCPUs, summing to 2.3 min.", "Our DFT code, r²SCAN single point with band energies (5 atoms, 196 k-points, bands at 4 k-points): 6 s on 4 vCPUs (Intel Xeon).", "Our DFT code, r²SCAN DFPT permittivity and Born charges with their ground state (5 atoms, 75 k-points): 2.3 min on 4 vCPUs (Intel Xeon).", "Our DFT code, r²SCAN DFPT Γ-point phonons with their ground state (5 atoms, 75 k-points): 4.1 min on 4 vCPUs (Intel Xeon).", "pydefect, finite-size charge corrections, 14 runs: 2 to 3 s each on 4 vCPUs (AMD EPYC), summing to 30 s.", "Its runs, timed or not, include those on the perfect crystal, and any on an element, but not those behind its hull of competing phases."]}}